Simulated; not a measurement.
{"formula": "La3Ni2Rh6Pt", "space_group": "R-3m", "property": "optical response and colour of a metal", "method": {"name": "r²SCAN", "program": "dft", "known_error": "In our tests on 21 metals, its reflectance near 633 nm missed the measured one by 4 percentage points in the median, but by 19 to 28 in copper, TiN and AuAl₂, and in an earlier test by 38 in VN."}, "notes": ["The spectrum is that of independent particles, without local fields or spin–orbit coupling. The free electrons' damping isn't calculated, but taken as 0.1 eV. The transitions between bands are smeared by 0.1 eV, and their lifetimes, which would smooth peaks and dips, are left out.", "A reflectance is a flat surface's at normal incidence, and the colour is that of its mirror reflection in daylight. They and ε are means over polarisations. The film is free-standing and has that mean ε, and the sunlight is AM1.5G. The sphere is far smaller than the wavelength, and a value for a range is a mean over photon energy.", "r²SCAN misplaces the f levels of La, so the transitions from or to them are unreliable.", "The lowest plasmon is taken as the first energy at which ε₁ rises through zero with an ε₂ under 2, or under 5 if that zero is sharp. The strongest peak of energy loss can lie far higher. Over 8 eV ε₁ often grazes zero, so the plasmon can be many eV wide, and another zero could have counted. Its energy hasn't been tested against measurement."], "values": {"unscreened_plasma_energy_of_free_electrons_eV": 3.09, "least_unscreened_plasma_energy_over_polarisations_eV": 2.73, "polarisation_of_plasmon_and_onset": "across c", "lowest_plasmon_eV": 10.45, "interband_onset_eV": null, "reflectance_percent": {"450 nm": 57, "550 nm": 60, "633 nm": 66, "650 nm": 66}, "permittivity_at_633_nm": {"ε1": -9.7, "ε2": 28}, "interband_ε2": {"0.5 eV": 79, "0.75 eV": 66, "1 eV": 52, "1.25 eV": 52, "1.5 eV": 44, "2 eV": 26, "3 eV": 16, "5 eV": 8.4}, "plasmonic_quality_−ε1/ε2_at_633_nm": 0.35, "colour_CIELAB": {"L*": 82, "a*": 3, "b*": 4, "C*": 5}, "sunlight_absorbed_by_an_opaque_piece_percent": 36, "daylight_through_a_10_nm_film_percent": 19, "width_of_hyperbolic_range_eV": 0.0, "absorption_of_a_small_sphere_in_water_um2_per_um3": {"400 to 700 nm": 13, "700 to 1350 nm": 3.2}, "mean_interband_ε2_from_800_to_2500_nm": 58}, "structure": {"cell": {"a": 5.333, "c": 25.625}, "sites": [["La", "3a", 0, 0, 0], ["La", "6c", 0, 0, 0.1375], ["Ni", "6c", 0, 0, 0.3331], ["Rh", "18h", 0.1658, 0.8342, 0.2556], ["Pt", "3b", 0, 0, 0.5]], "relaxed_in": "r²SCAN", "starting_structure": "a calculated one from the Open Quantum Materials Database"}, "ground_state": {"method": "r²SCAN", "program": "dft", "energy_above_hull_meV_per_atom": 0, "magnetic_order": "none"}, "notes_on_the_results": {"notes": ["The free electrons' plasma energy is 3.09 eV (3.3 across c and 2.7 along c). The plasmon is given for light polarised across c, where the crystal conducts best. That polarisation's ε₁ first rises through zero at 0.50 eV, but with an ε₂ of 88 that is too damped to count as a plasmon. The lowest zero that is sharp, or has little loss, is the plasmon at 10.45 eV.", "For light polarised across c, the ε₂ of the transitions between bands is already over 1 at 0.3 eV, the lowest energy that is looked at, so no onset is given. A clear window, in which it stays under 1 just above the plasmon, is looked for only where the plasmon lies under 5 eV.", "At 633 nm, depending on the polarisation, it reflects 65% across c and 69% along c, a contrast of 4 points.", "The absorption of a small sphere of it in water has no strong, clear peak between 0.5 and 5 eV, but rises to 64 μm² per μm³ by 5 eV. The sphere's plasmon needs ε₁ near −3.5 and a small ε₂.", "From 0.65 eV to 0.94 eV, ε₁ is negative for one polarisation and positive for another, and that is the widest of several such stretches. But to count as hyperbolic it has to be larger in size than ε₂ in both, and no such range is 0.05 eV wide. Within that stretch it comes nearest at 0.80 eV, where ε is −6.0 + 64i across c and 13 + 62i along c."]}, "run_times": {"this_property": ["r²SCAN single point with independent-particle optics (12 atoms, 256 k-points, 240 bands, k·p interpolation between the k-points): 3.2 min on 4 vCPUs (AMD EPYC)."]}}